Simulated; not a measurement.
{"property": "hyperfine couplings of a paramagnetic defect, as ESR and ENDOR would see them", "host": "rutile SnO₂", "formula": "SnO2", "defect": "F on a site of O next to N on a site of O", "symbol": "F_O–N_O", "charge": 1, "spin_S": "1/2", "method": "Every coupling is calculated by DFT, and not measured, in the plane-wave PAW program VASP 6.6.1 (a patched build), with the tensors as in Szász, Hornos, Marsman and Gali (Phys. Rev. B 88, 075202). Each is under its method's name: the screened hybrid HSE06; DD-PBE0, an unscreened hybrid with a share of 1/ε∞ = 0.243 of exact exchange (with ε∞ from r²SCAN in our DFT code); the meta-GGA r²SCAN; or the GGA PBEsol. With less exact exchange a trapped carrier tends to spread further. The cell has 120 sites, on r²SCAN's lattice from our DFT code, with the Γ point alone, a cutoff of 400 eV and the PAW files F, N, O and Sn_d_GW. The starting structure and the spin came from an earlier search over sites, shapes and spins, in r²SCAN and HSE06 in our DFT code. HSE06 relaxed it at that spin, aiming at forces under 0.05 eV/Å. Each method was then made self-consistent at that one structure and spin, from HSE06's orbitals. The contact term includes VASP's perturbative term for the core's polarisation at F, N and O, which VASP finds with a GGA's potential in every method. It leaves out the frozen core's polarisation at Sn. The calculation is scalar-relativistic, with no spin–orbit coupling, and so has no g shift and no orbital term. It has no vibrations either. Nuclear spins, moments and abundances are from EasySpin's table, after Stone (IAEA INDC(NDS)-0658 and 0650).", "lab_check": "For nuclei other than transition-metal guests' own, the method passed its check against 73 measured couplings of 45 centres: HSE06's median error in a coupling's size was 7%, with 65 within 30%. DD-PBE0's was 7%, r²SCAN's 10% and PBEsol's 19%. HSE06's median error in 16 measured quadrupole couplings' sizes was 8%, and 58 of 71 centres had the point group of their source's model. Signs weren't checked, and many of the measured values were read from abstracts or from others' tables. Another 8 measured centres have no finished calculation.", "known_error": "In tests in HSE06 on a few centres, the largest coupling of the atom with the most spin changed by up to 7% in a cell twice as large (5 centres, in SiC, AlN, Si₃N₄ and HfO₂), by up to 3% with a higher cutoff and finer grids (9 centres), and by under 1% when relaxed further (10). In the first two of those tests, weaker couplings changed by up to 11% and 6%. All of those were at the Γ point. For five more centres in smaller cells of InGaZnO₄, In₂O₃ and ZnO, three of them at a mean-value point, the higher cutoff and finer grids changed none by over 4%. In narrower gaps the spin reaches further, and the errors are larger: for Se⁺ in Si, in PBEsol, 512 sites on a mesh changed the nearest Si's coupling by about 20%, and a weaker one by over a factor of two. Each PAW file was tested on a few small radicals or free ions, against all-electron X2C in PySCF in the same functional, with the coupling's operator by our own code. Each isotope below has VASP's error in a for the worst test with s-like spin, and for the worst with pure p or d spin, whose a comes from polarisation alone, where there was such a test. Those errors are percentages of the all-electron HSE06 value, and a positive one lies on the side away from zero. With p or d spin, much of r²SCAN's and PBEsol's difference from HSE06 in a is this error in the core's treatment, so b and the atoms' spins compare the functionals more fairly. The field gradients weren't tested in that way. Quadrupole couplings of B, Zn, Ga, Ge and In may be somewhat off. Searching 61 defects again, with three times the random moves, found a lower state at 7 of their 183 stable charges (4%).", "definitions": "Couplings are for H = S·A·I, with the state's whole spin S, and include the sign of the isotope's magnetic moment. The isotropic part a is the contact term. The axial part b is half of the dipolar principal value of largest size, so an axial tensor has a + 2b along its axis and a − b across it. At g = 2, 28.0 MHz splits a line by 1 mT. Vzz is the electric field gradient's principal value of largest size, and η is |Vxx − Vyy|/|Vzz|. In the methods other than HSE06, b and Vzz are from the principal values whose axes lie nearest to HSE06's. An atom's spin is the net spin, in electrons, of all the space that is nearer to it than to any other atom, so a vacancy's is shared among its neighbours. The parts by angular momentum are those within its PAW sphere, which misses much of a diffuse orbital and can take in some of a neighbour's. Places are in Å from the defect's middle. They and the axes are in the Cartesian frame of the primitive cell below. A small v is a vacancy.", "structure_in_HSE06": {"in_words": "One F lies on a 3-fold site of O, with 3 Sn at 2.16 to 2.24 Å and 1 N at 2.66 Å. One N lies on a 3-fold site of O, with 3 Sn at 2.09 to 2.15 Å and 1 F at 2.66 Å. Those two atoms are 2.66 Å apart.", "atoms_as_element_x_y_z_spin": ["F -0.94 -0.94 0.00 0.00", "N 0.94 0.94 0.00 0.94", "Sn 0.09 0.09 1.71 -0.01", "Sn 0.09 0.09 -1.71 -0.01", "Sn 2.46 2.46 0.00 0.00", "Sn -2.47 -2.47 0.00 0.00", "O -1.42 -3.26 -1.58 0.00", "O -1.42 -3.26 1.58 0.00", "O -3.26 -1.43 1.58 0.00", "O -3.26 -1.43 -1.58 0.00"]}, "spin_on_all_atoms_by_element": {"HSE06": {"F": 0.0, "N": 0.94, "O": 0.09, "Sn": -0.02}, "DD-PBE0": {"F": 0.0, "N": 0.94, "O": 0.09, "Sn": -0.02}, "r²SCAN": {"F": 0.0, "N": 0.92, "O": 0.11, "Sn": -0.02}, "PBEsol": {"F": 0.0, "N": 0.85, "O": 0.17, "Sn": -0.02}}, "isotopes": {"¹⁴N": {"I": "1", "γ/2π_MHz/T": 3.078, "Q_barn": 0.02044, "natural_abundance_percent": 99.632, "tests_on_radicals": {"with s-like spin": {"all_electron_a_in_HSE06_MHz": 127, "VASP's_error_percent": {"HSE06": 2, "r²SCAN": 13, "PBEsol": 5}}, "with pure p spin": {"all_electron_a_in_HSE06_MHz": 26.2, "VASP's_error_percent": {"HSE06": 6, "r²SCAN": 67, "PBEsol": 22}}, "VASP's_error_in_b_in_HSE06_percent": 3}}, "¹⁹F": {"I": "1/2", "γ/2π_MHz/T": 40.078, "natural_abundance_percent": 100.0, "tests_on_radicals": {"with s-like spin": {"all_electron_a_in_HSE06_MHz": 999, "VASP's_error_percent": {"HSE06": -1, "r²SCAN": 7, "PBEsol": 0}}, "with pure p spin": {"all_electron_a_in_HSE06_MHz": 153, "VASP's_error_percent": {"HSE06": 32, "r²SCAN": 205, "PBEsol": 59}}, "VASP's_error_in_b_in_HSE06_percent": 1}}, "¹¹⁹Sn": {"I": "1/2", "γ/2π_MHz/T": -15.966, "natural_abundance_percent": 8.59, "tests_on_radicals": {"with s-like spin": {"all_electron_a_in_HSE06_MHz": -4108, "VASP's_error_percent": {"HSE06": -2, "r²SCAN": -3, "PBEsol": 4}}, "with pure p spin": {"all_electron_a_in_HSE06_MHz": -1134, "VASP's_error_percent": {"HSE06": -9, "r²SCAN": -22, "PBEsol": 8}}, "VASP's_error_in_b_in_HSE06_percent": 0}}, "¹⁷O": {"I": "5/2", "γ/2π_MHz/T": -5.774, "Q_barn": -0.0256, "natural_abundance_percent": 0.038, "tests_on_radicals": {"with s-like spin": {"all_electron_a_in_HSE06_MHz": -275, "VASP's_error_percent": {"HSE06": 3, "r²SCAN": 15, "PBEsol": 6}}, "with pure p spin": {"all_electron_a_in_HSE06_MHz": -58.8, "VASP's_error_percent": {"HSE06": 5, "r²SCAN": 69, "PBEsol": 19}}, "VASP's_error_in_b_in_HSE06_percent": 2}}}, "about_the_shells": "No symmetry was imposed on the runs. The approximate point group has those of the crystal's operations that keep the nearby atoms within 0.07 Å (0.2 Å in a flexible network, if its bonds match), and the main spins and their couplings within 15%, in HSE06 or on a mesh if one was run. Spins and tensors are averaged over it, since the supercell and its k-point often have less symmetry than the defect. Where they split like nuclei by more than that, the group found is too low. A shell is the nuclei of one element that lie about as far from the defect's middle and whose principal values match within about 5% of the largest, by symmetry or by chance. Its values are their mean, and its place, neighbours and axis are those of one of them. Only the defect's own atoms, those with the most spin and the most strongly coupled are given, and none that lies nearly as close to the defect's image in the next cell. The values are for one frozen structure, whose spin can be gathered on fewer atoms than ESR finds. A real centre that hops or tunnels between like distortions shows their average, and one on another of the host's sites may differ.", "approximate_point_group": "C2v", "shells": [{"nucleus": "¹⁴N", "count": 1, "role": "the defect's own and the one with the most spin in HSE06", "place_Å": "0.94 0.94 0.00", "neighbours": "3 Sn at 2.09 to 2.15 Å", "spin_on_each_atom": {"HSE06": 0.938, "DD-PBE0": 0.937, "r²SCAN": 0.918, "PBEsol": 0.846}, "spin_in_its_sphere_in_HSE06": {"s": 0.023, "p": 0.593}, "isotropic_a_MHz": {"HSE06": 32.4, "DD-PBE0": 32.1, "r²SCAN": 60.2, "PBEsol": 23.9}, "core's_part_of_a_in_HSE06_MHz": -43.4, "axial_b_MHz": {"HSE06": 41.8, "DD-PBE0": 41.8, "r²SCAN": 41.6, "PBEsol": 37.5}, "principal_values_in_HSE06_MHz": [116, -9.52, -9.18], "axis_of_b_in_HSE06": "0.71 -0.71 0.00", "quadrupole_coupling_eQVzz/h_MHz": {"HSE06": 4.02, "DD-PBE0": 4.02, "r²SCAN": 3.91, "PBEsol": 3.21}, "η_in_HSE06": 0.05}, {"nucleus": "¹⁹F", "count": 1, "role": "the defect's own", "place_Å": "-0.94 -0.94 0.00", "from_the_nearest_atom_with_the_most_spin_Å": 2.66, "neighbours": "3 Sn at 2.16 to 2.24 Å", "spin_on_each_atom": {"HSE06": -0.003, "DD-PBE0": -0.003, "r²SCAN": -0.003, "PBEsol": -0.002}, "spin_in_its_sphere_in_HSE06": {"p": -0.002}, "isotropic_a_MHz": {"HSE06": -32.7, "DD-PBE0": -32.4, "r²SCAN": -34.4, "PBEsol": -31.9}, "core's_part_of_a_in_HSE06_MHz": 2.46, "axial_b_MHz": {"HSE06": 2.97, "DD-PBE0": 2.99, "r²SCAN": 3.57, "PBEsol": 3.86}, "principal_values_in_HSE06_MHz": [-37.4, -33.9, -26.8], "axis_of_b_in_HSE06": "0.71 -0.71 0.00"}, {"nucleus": "¹¹⁹Sn", "count": 2, "place_Å": "0.09 0.09 -1.71", "from_the_nearest_atom_with_the_most_spin_Å": 2.09, "neighbours": "4 O at 2.01 to 2.05 Å, 1 N at 2.09 Å and 1 F at 2.24 Å", "spin_on_each_atom": {"HSE06": -0.007, "DD-PBE0": -0.007, "r²SCAN": -0.008, "PBEsol": -0.006}, "spin_in_its_sphere_in_HSE06": {"s": -0.009, "p": -0.01, "d": 0.003, "f": 0.004}, "isotropic_a_MHz": {"HSE06": 430, "DD-PBE0": 425, "r²SCAN": 455, "PBEsol": 423}, "axial_b_MHz": {"HSE06": 10.1, "DD-PBE0": 10.0, "r²SCAN": 10.9, "PBEsol": 7.79}, "principal_values_in_HSE06_MHz": [450, 420, 419], "axis_of_b_in_HSE06": "0.36 0.36 0.86"}, {"nucleus": "¹¹⁹Sn", "count": 1, "place_Å": "2.46 2.46 0.00", "from_the_nearest_atom_with_the_most_spin_Å": 2.15, "neighbours": "5 O at 2.03 to 2.07 Å and 1 N at 2.15 Å", "spin_on_each_atom": {"HSE06": -0.005, "DD-PBE0": -0.005, "r²SCAN": -0.006, "PBEsol": -0.004}, "spin_in_its_sphere_in_HSE06": {"s": -0.005, "p": -0.008, "f": 0.003}, "isotropic_a_MHz": {"HSE06": 244, "DD-PBE0": 241, "r²SCAN": 248, "PBEsol": 238}, "axial_b_MHz": {"HSE06": 8.45, "DD-PBE0": 8.38, "r²SCAN": 9.22, "PBEsol": 6.54}, "principal_values_in_HSE06_MHz": [261, 236, 234], "axis_of_b_in_HSE06": "0.71 0.71 0.00"}, {"nucleus": "¹⁷O", "count": 4, "place_Å": "-1.43 1.45 -1.59", "from_the_nearest_atom_with_the_most_spin_Å": 2.9, "neighbours": "3 Sn at 2.05 to 2.09 Å", "spin_on_each_atom": {"HSE06": 0.013, "DD-PBE0": 0.013, "r²SCAN": 0.016, "PBEsol": 0.022}, "spin_in_its_sphere_in_HSE06": {"p": 0.011}, "isotropic_a_MHz": {"HSE06": -2.26, "DD-PBE0": -2.23, "r²SCAN": -2.65, "PBEsol": -0.72}, "core's_part_of_a_in_HSE06_MHz": 1.83, "axial_b_MHz": {"HSE06": -2.79, "DD-PBE0": -2.8, "r²SCAN": -3.29, "PBEsol": -4.04}, "principal_values_in_HSE06_MHz": [-7.84, 0.77, 0.28], "axis_of_b_in_HSE06": "0.84 0.03 0.54", "quadrupole_coupling_eQVzz/h_MHz": {"HSE06": 6.59, "DD-PBE0": 6.58, "r²SCAN": 6.31, "PBEsol": 6.36}, "η_in_HSE06": 0.24}, {"nucleus": "¹⁷O", "count": 4, "place_Å": "3.34 1.50 1.61", "from_the_nearest_atom_with_the_most_spin_Å": 2.94, "neighbours": "3 Sn at 2.07 Å", "spin_on_each_atom": {"HSE06": 0.006, "DD-PBE0": 0.006, "r²SCAN": 0.008, "PBEsol": 0.014}, "spin_in_its_sphere_in_HSE06": {"p": 0.005}, "isotropic_a_MHz": {"HSE06": -0.18, "DD-PBE0": -0.17, "r²SCAN": -0.36, "PBEsol": 0.05}, "core's_part_of_a_in_HSE06_MHz": 0.88, "axial_b_MHz": {"HSE06": -1.55, "DD-PBE0": -1.56, "r²SCAN": -1.92, "PBEsol": -2.78}, "principal_values_in_HSE06_MHz": [-3.29, 1.54, 1.21], "axis_of_b_in_HSE06": "0.71 0.47 0.53", "quadrupole_coupling_eQVzz/h_MHz": {"HSE06": 6.41, "DD-PBE0": 6.39, "r²SCAN": 6.12, "PBEsol": 6.16}, "η_in_HSE06": 0.09}, {"nucleus": "¹⁷O", "count": 2, "place_Å": "0.98 0.98 3.27", "from_the_nearest_atom_with_the_most_spin_Å": 3.27, "neighbours": "3 Sn at 2.01 to 2.06 Å", "spin_on_each_atom": {"HSE06": -0.003, "DD-PBE0": -0.003, "r²SCAN": -0.003, "PBEsol": -0.003}, "spin_in_its_sphere_in_HSE06": {"p": -0.002}, "isotropic_a_MHz": {"HSE06": 1.44, "DD-PBE0": 1.38, "r²SCAN": 1.52, "PBEsol": 1.27}, "core's_part_of_a_in_HSE06_MHz": -0.33, "axial_b_MHz": {"HSE06": 0.2, "DD-PBE0": 0.2, "r²SCAN": 0.22, "PBEsol": 0.17}, "principal_values_in_HSE06_MHz": [1.85, 1.28, 1.18], "axis_of_b_in_HSE06": "0.47 0.47 0.75", "quadrupole_coupling_eQVzz/h_MHz": {"HSE06": 6.39, "DD-PBE0": 6.38, "r²SCAN": 6.12, "PBEsol": 6.27}, "η_in_HSE06": 0.16}, {"nucleus": "¹⁷O", "count": 2, "place_Å": "3.85 -0.88 0.00", "from_the_nearest_atom_with_the_most_spin_Å": 3.43, "neighbours": "3 Sn at 2.05 to 2.07 Å", "spin_on_each_atom": {"HSE06": 0.003, "DD-PBE0": 0.003, "r²SCAN": 0.004, "PBEsol": 0.003}, "spin_in_its_sphere_in_HSE06": {"p": 0.003}, "isotropic_a_MHz": {"HSE06": 0.13, "DD-PBE0": 0.13, "r²SCAN": 0.2, "PBEsol": 0.57}, "core's_part_of_a_in_HSE06_MHz": 0.43, "axial_b_MHz": {"HSE06": -0.8, "DD-PBE0": -0.8, "r²SCAN": -0.9, "PBEsol": -0.71}, "principal_values_in_HSE06_MHz": [-1.47, 0.96, 0.89], "axis_of_b_in_HSE06": "0.80 -0.60 0.00", "quadrupole_coupling_eQVzz/h_MHz": {"HSE06": 6.5, "DD-PBE0": 6.48, "r²SCAN": 6.24, "PBEsol": 6.42}, "η_in_HSE06": 0.15}], "agreement_between_methods": {"about": "Each is against HSE06. The overlap is 1 − Σ|s − s′|/Σ(|s| + |s′|) over all atoms, and is 1 where their spins are the same. The counts and the mean are over the shells above that have a principal value of 5 MHz or more in HSE06, and the mean is of the changes' sizes, in the principal value whose axis lies nearest to that of HSE06's largest. DD-PBE0 has nearly HSE06's share of exact exchange in this host, so their agreement is little test.", "DD-PBE0": {"overlap_of_the_atoms'_spins": 1.0, "shells_with_the_same_sign_of_a": "5 of 5", "same_strongest_shell": true, "mean_change_in_the_largest_principal_value_percent": 1}, "r²SCAN": {"overlap_of_the_atoms'_spins": 0.98, "shells_with_the_same_sign_of_a": "5 of 5", "same_strongest_shell": true, "mean_change_in_the_largest_principal_value_percent": 11}, "PBEsol": {"overlap_of_the_atoms'_spins": 0.91, "shells_with_the_same_sign_of_a": "5 of 5", "same_strongest_shell": true, "mean_change_in_the_largest_principal_value_percent": 7}}, "host_crystal": {"space_group": "P4_2/mnm", "primitive_cell_Å": ["0.0000 0.0000 3.2007", "4.7596 0.0000 0.0000", "0.0000 4.7596 0.0000"], "supercell_matrix": [[-2, 2, -1], [2, -1, -2], [-2, -2, 1]], "nearest_image_Å": 12.4}, "run_times": ["a rough start in PBEsol or PBEsol+U, an HSE06 relaxation, and the couplings in HSE06 and then in the three other methods, in VASP (120 atoms): 4,444 s on 16 vCPUs (AMD EPYC)."]}